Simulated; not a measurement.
{"formula": "YU2O6", "space_group": "Imm2", "property": "relaxed structure and formation energy", "method": {"name": "r²SCAN+U (U = 1 eV on uranium)", "program": "dft", "known_error": "On oxides and halides of Ce and uranium in our tests, it missed measured formation enthalpies by 0.04 eV per atom on average."}, "notes": ["A learned potential took the relaxation's first steps, and DFT finished it. No distortion of lower symmetry was looked for, except any that an order of spins or orbitals brings, so the crystal may be unstable against one.", "The values with spin–orbit coupling rest on a further run, with no atom moved and the spins started along c. All the others leave it out.", "The hull is built from a list of measured and predicted phases of these elements, in the same method. Most of those were relaxed by a learned potential and then loosely by DFT, which in a few left the potential's cell as it was.", "The energies of the metals with a U, and of O₂, F₂ and Cl₂, each have a shift that is fitted to measured formation enthalpies.", "A label such as U1 counts that element's sites, in the structure's order.", "The moments on uranium are the spins alone, without the orbital moment, which opposes the spin and is usually as large or larger. The real moments on uranium, and their order, may be quite different, or they may vanish.", "Uranium has no stable isotope, so this crystal is radioactive.", "Its gap is called direct or indirect in the zone of the magnetic cell, which is twice as large as the crystal's primitive cell and folds its bands.", "The formation energy isn't corrected for spin–orbit coupling.", "In our tests on UO₂, CeO₂ and CeF₃, the gap in r²SCAN+U was about 1 to 3 eV too narrow (against the measured gaps in Chen and Kaltsoyannis, J. Phys. Chem. C 126, 11426, 2022; Lukens et al., Chemical Science, 2023; and Itoh et al., Journal of Luminescence, 2009).", "With spin–orbit coupling a gap in r²SCAN+U is usually too narrow, so it needn't be nearer the real one than the gap without.", "r²SCAN+U can choose the wrong magnetic order, or give one to a crystal that really has none.", "With a U, an order of the f orbitals can distort a crystal far more than it really does."], "caution": "Some of these results are doubtful; see the notes after them.", "structure": {"cell": {"a": 3.945, "b": 5.382, "c": 11.105}, "sites": [["Y", "2a", 0, 0, 0], ["U", "2a", 0, 0, 0.3311], ["U", "2a", 0, 0, 0.6651], ["O", "4d", 0, 0.244, 0.5033], ["O", "4d", 0, 0.245, 0.8251], ["O", "4d", 0, 0.2593, 0.1673]], "relaxed_in": "r²SCAN+U (U = 1 eV on uranium)", "before_relaxation": {"source": "a calculated one from the Materials Project", "space_group": "Immm", "cell": {"a": 3.811, "b": 5.396, "c": 11.318}, "sites": [["Y", "2a", 0, 0, 0], ["U", "4i", 0, 0, 0.3349], ["O", "4h", 0, 0.2437, 0.5], ["O", "8l", 0, 0.2534, 0.1699]]}}, "values": {"formation_energy_eV_per_atom": -3.744, "energy_above_hull_meV_per_atom": 15, "band_gap_eV": 0.66, "gap_is_direct": false, "least_direct_gap_eV": 0.82, "density_g_per_cm3": 9.31, "volume_Å3_per_atom": 13.1, "magnetic_order": "antiferromagnetic", "kind_of_order_is_decided_in_this_method": true, "net_moment_μB_per_formula_unit": 0.0, "band_gap_with_spin_orbit_eV": 0.51, "dimensions_of_bonding": 3, "is_polar": true, "nearest_neighbours_Å": {"U–O": 2.21, "Y–O": 2.32}, "neighbours": {"Y": "8 O (2 at 2.32, 2 at 2.35 and 4 at 2.41 Å) [YO₈ cube]", "U1": "8 O (2 at 2.29, 2 at 2.32 and 4 at 2.40 Å) [UO₈ cube]", "U2": "8 O (2 at 2.21, 2 at 2.23 and 4 at 2.36 Å) [UO₈ cube]", "O1": "2 U at 2.23 and 2.32 Å and 2 Y at 2.41 Å", "O2": "3 U (1 at 2.21 and 2 at 2.40 Å) and 1 Y at 2.35 Å", "O3": "3 U (1 at 2.29 and 2 at 2.36 Å) and 1 Y at 2.32 Å"}, "shortest_distances_of_other_pairs_Å": {"Y–U": 3.68, "U–U": 3.71, "Y–Y": 3.94}, "lowest_mixture_of_other_formulas": [{"formula": "YUO4", "space_group": "R-3m", "share_of_atoms": 0.667, "formation_energy_eV_per_atom": -3.791, "structure_is_by_analogy": true}, {"formula": "UO2", "space_group": "Cmce", "share_of_atoms": 0.333, "formation_energy_eV_per_atom": -3.696, "structure_is_from": "our own calculations"}], "energy_above_that_mixture_meV_per_atom": 15}, "notes_on_the_results": {"notes": ["The crystal's relaxation began in space group Immm with 9 atoms in the primitive cell, and didn't keep that symmetry.", "Through its 8 O, Y shares edges with 2 Y and 10 U. Through its 8 O, each U shares edges with 5 Y and 7 U.", "The formation energy is relative to hcp Y (ferromagnetic in r²SCAN, unlike the real metal; the moments lower that metal by about 40 meV per Y atom), uranium's fitted energy and O₂'s fitted energy.", "No other structure of this formula was found to lie lower.", "Against the structure on which the magnetic orders were first compared, the lowest one's relaxation strains the crystal by up to 3.3% and shifts atoms by up to 0.07 Å.", "Occupations of the f shells' natural orbitals, out of 1 for each spin, with U = 1 eV on uranium: U1, majority 0.98, 0.96, 0.16, 0.08, 0.06, 0.05 × 2 and minority 0.13, 0.06 × 3, 0.04 × 2, 0.03; U2, majority 0.99, 0.26, 0.20, 0.12, 0.10, 0.09, 0.07 and minority 0.20, 0.13, 0.10 × 2, 0.08, 0.07, 0.05. These 5f orbitals are found without spin–orbit coupling, which would mix them, so the real states are combinations of them.", "The electrons with a U may settle in several states, and this is the lowest that a search found in this cell. The orbitals with a U have less symmetry than the starting structure, and the atoms were free to follow."]}, "run_times": {"relaxation_and_ground_state": ["r²SCAN+U single point, 21 runs: from 16 s (9 atoms, 120 k-points, light settings) to 5.3 min (9 atoms, 75 k-points, spin-polarised) on 4 vCPUs (Intel Xeon), summing to 27 min.", "r²SCAN+U single point, 16 runs (spin-polarised, light settings): from 27 s (18 atoms, 64 k-points) to 4.3 min (18 atoms, 120 k-points) on 16 vCPUs (Intel Xeon), summing to 30 min.", "r²SCAN+U search for the lowest filling of the orbitals, 3 runs (spin-polarised, light settings): from 88 s (9 atoms, 32 k-points) to 4.7 min (9 atoms, 30 k-points) on 4 vCPUs (Intel Xeon), summing to 10 min.", "r²SCAN+U relaxation, 12 runs (spin-polarised): from 83 s (9 atoms, 320 k-points, 2 steps) to 32 min (18 atoms, 100 k-points, 16 steps) on 16 vCPUs, summing to 89 min.", "r²SCAN+U relaxation, 2 runs (18 atoms, 480 k-points, spin-polarised): 27 min (8 steps) and 31 min (2 steps) on 32 vCPUs (Intel Xeon).", "r²SCAN+U relaxation, with its SCF unconverged, 4 runs (18 atoms, spin-polarised): from 2.3 min (100 k-points) to 19 min (480 k-points) on 16 vCPUs (Intel Xeon), summing to 34 min.", "r²SCAN+U single point with band energies, 3 runs (18 atoms, spin-polarised): from 48 s (72 k-points, bands at 14 k-points) to 3.7 min (480 k-points, bands at 154 k-points) on 16 vCPUs (Intel Xeon), summing to 7.0 min.", "r²SCAN+U+SOC single point with band energies, 2 runs (18 atoms, 72 k-points): 6.0 min (bands at 14 k-points) and 16 min (with a search for the band edges over many further k-points) on 16 vCPUs (Intel Xeon).", "Together these used 82 vCPU-hours."]}}